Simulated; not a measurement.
{"film": "amorphous In–Ga oxide (In:Ga = 1:1)", "defect": "an oxygen vacancy", "method": "Plane-wave PAW DFT in VASP 6.6.1, with the potentials In_d, Ga_d_GW, Zn, O and H, at 450 eV, in a periodic amorphous cell of about 72 metal atoms, made self-consistent at the one k-point (¼, ¼, ¼). Each run begins with a rough one in PBEsol, which in a charged cell gives a BRMIX warning, as it starts from neutral atoms. Every run is a single point at a structure that r²SCAN relaxed in our DFT code, in a cell that a learned potential had quenched. A defect's structure is a minimum from a search about one site. It needn't be the lowest there, nor its charge the stable one. The cell has one defect for about 100 O, and a uniform background cancels any charge. Its O are matched to the perfect film's by the least movement, which also names any vacant site, and a distance from the defect is from the nearest of that site and its H. r²SCAN and LAK are meta-GGAs, and HSE06 is a screened hybrid. A hyperfine coupling, as ESR or ENDOR sees it, is between the cell's one unpaired electron and a nucleus, with the atoms at rest, scalar relativity and no spin–orbit coupling. It has an isotropic (Fermi contact) part and a dipolar one, and its principal values include both. The core's polarisation is included for O, and left out for the metals. The nuclear g-factors are 5.586 for ¹H, −0.758 for ¹⁷O, 1.231 for ¹¹⁵In, 1.344 for ⁶⁹Ga and 0.350 for ⁶⁷Zn, from PySCF's table. An atom's spin is that within its own sphere, so the atoms' spins add up to less than one, and H's small sphere holds only about 37% of a neutral H atom's. The spread is the share of the atoms over which the spin lies, by the participation ratio of their spins' sizes. The pattern's standard deviation is that in field of all the ESR lines together, resolved splittings included, from the couplings of all the cell's In, Ga and H, taken as those isotopes, over all directions, at a g of 2 and in a much greater field. It isn't one line's width, and where one nucleus gives most of it, ESR may see separate lines. In, Ga and Zn count as bonded to O within 2.65, 2.35 and 2.5 Å, and to H within 2.45, 2.2 and 2.25, and H to O within 1.3.", "film's_making": "The film is modelled by 8 cubic, periodic and stoichiometric cells of 180 atoms, with no surface and no hydrogen of their own. A learned potential cooled each from a melt, at 10 K/ps from 1,900 to 700 K, at no pressure. r²SCAN relaxed the cells to zero pressure, though a cube keeps a shear stress of about 1 GPa, and aged them: it put a vacancy (neutral, and +2) or a proton at each O, or a hydride beside each metal atom, relaxed, undid that and relaxed again, and kept any form that was over 0.04 eV lower with no O–O or metal–metal bond. A wider search can still find lower ones. A sputtered or ALD film isn't made so, and its structure may differ.", "known_errors": "Such a form is almost never the stable one, and many sites have none. Of about 2,100, 99% lay over the mean of the two neighbouring charges in HSE06, and a neutral H atom by 1.7 to 3.2 eV. In eight small radicals in r²SCAN, each element's largest principal values were on average within 3% of those of PySCF with all electrons. In another, whose spin lies in a p orbital of O, r²SCAN's isotropic part there was 50% too large, and HSE06's 4%. At a Zn with spin in its d shell, the core's term that is left out can exceed the isotropic coupling. In six defects' cells in r²SCAN, four k-points moved the largest isotropic coupling by at most 3%, though in three the gap closed, so a larger cell, which wasn't tried, might not hold the electron so. LAK's and HSE06's values are at r²SCAN's structure, and would differ at their own. No second code has repeated a film.", "lab_check": "Against the largest principal values at ten nuclei, of interstitial Zn in ZnSe, H in CaF₂, muonium in MgO and the radicals ZnH, GaO and InO, HSE06's median miss was 5%, with eight within 30%, which passes our bars of 15% and three quarters. r²SCAN's was 5%, and LAK's 6%. But the only Ga and In among them, in GaO and InO, were 46 and 68% too small in HSE06, 30 and 44% in r²SCAN, and 10 and 12% in LAK. We found no measured coupling of a vacancy, or in a film.", "series": "Hyperfine couplings: oxygen vacancies in amorphous In–Ga oxide (In:Ga = 1:1)", "cell": {"name": "cell 6, site 109", "atoms_with_no_defect": "In36 Ga36 O108", "side_Å": 13.23, "film's_density_g/cm³": 6.02}, "charge": "+1", "metals_about_the_vacant_site_in_the_perfect_film": "InGa2", "atoms_within_4_Å_of_the_defect_or_described_below,_by_their_numbers_in_this_cell,_xyz_in_Å": "the vacant site: 0.00 0.00 0.00; Ga 48: 1.39 -0.24 0.91; O 128: 1.58 -0.56 -0.93; Ga 63: -1.18 1.28 0.99; In 12: -0.17 -0.89 -2.09; O 120: -0.33 1.33 -2.01; O 173: -2.00 -0.36 1.39; O 162: -0.18 3.00 0.37; O 75: 1.68 -1.94 1.66; O 89: -1.66 -2.36 -1.27; O 74: -2.55 2.03 -0.10; O 83: 1.40 0.05 3.05; In 4: -3.04 -1.71 0.26; O 93: 3.33 0.05 1.06; O 169: -1.24 1.81 2.75; In 31: 0.84 3.03 -1.60; O 166: -1.70 -0.33 -3.45; O 144: 0.78 -2.61 -2.87; Ga 56: -1.55 1.53 -3.35; In 35: 3.76 -1.03 -1.17", "electrons": "one more than O²⁻, OH⁻, H⁻ and H₂ need", "spin's_spread": {"r²SCAN": 0.045, "LAK": 0.044, "HSE06": 0.04}, "atom_with_the_most_spin_in_its_sphere": {"r²SCAN": "Ga 48", "LAK": "Ga 48", "HSE06": "Ga 48"}, "nuclei,_which_are_any_H_and_the_atoms_with_the_most_spin_or_contact_density": [{"nucleus": "⁶⁹Ga of atom 48", "neighbours": "O at 1.87, 1.88, 1.97 and 2.16 Å; nearest metal Ga at 2.64 Å", "from_the_defect_Å": 1.68, "in_the_perfect_film": "O at 1.83, 1.83, 1.85 and 1.88 Å; nearest metal Ga at 2.75 Å", "moved_from_there_Å": 0.71, "spin_in_s,_p_and_d": {"r²SCAN": "0.074 0.076 0.010", "LAK": "0.076 0.075 0.009", "HSE06": "0.079 0.080 0.012"}, "isotropic_coupling_MHz": {"r²SCAN": 1425, "LAK": 1474, "HSE06": 1488}, "principal_values_MHz": {"r²SCAN": [1376, 1377, 1523], "LAK": [1420, 1423, 1580], "HSE06": [1436, 1437, 1592]}}, {"nucleus": "⁶⁹Ga of atom 63", "neighbours": "O at 1.84, 1.88, 1.90 and 2.08 Å; nearest metal Ga at 2.85 Å", "from_the_defect_Å": 2.0, "in_the_perfect_film": "O at 1.85, 1.85, 1.89 and 1.90 Å; nearest metal Ga at 3.00 Å", "moved_from_there_Å": 0.32, "spin_in_s,_p_and_d": {"r²SCAN": "0.041 0.047 0.011", "LAK": "0.040 0.045 0.011", "HSE06": "0.042 0.050 0.013"}, "isotropic_coupling_MHz": {"r²SCAN": 775, "LAK": 765, "HSE06": 785}, "principal_values_MHz": {"r²SCAN": [740, 743, 842], "LAK": [727, 729, 839], "HSE06": [748, 750, 855]}}, {"nucleus": "¹⁷O of atom 128", "neighbours_(and_how_many_O_each_metal_has)": "Ga at 1.88 Å (4 O), In at 2.12 Å (6 O), In at 2.25 Å (6 O)", "from_the_defect_Å": 1.91, "in_the_perfect_film": "Ga at 1.88 Å (4 O), Ga at 2.00 Å (6 O), In at 2.27 Å (6 O), In at 2.43 Å (6 O)", "moved_from_there_Å": 0.89, "spin_in_s,_p_and_d": {"r²SCAN": "0.007 0.076 0.000", "LAK": "0.008 0.082 0.000", "HSE06": "0.008 0.076 0.000"}, "isotropic_coupling_MHz": {"r²SCAN": -64.9, "LAK": -67.3, "HSE06": -64.2}, "principal_values_MHz": {"r²SCAN": [-49.7, -50.1, -94.9], "LAK": [-52.2, -53.0, -96.6], "HSE06": [-48.5, -49.3, -94.7]}}, {"nucleus": "¹⁷O of atom 173", "neighbours_(and_how_many_O_each_metal_has)": "Ga at 1.88 Å (4 O), In at 2.05 Å (5 O), In at 2.23 Å (6 O)", "from_the_defect_Å": 2.46, "in_the_perfect_film": "Ga at 1.90 Å (4 O), In at 2.01 Å (4 O), In at 2.14 Å (6 O)", "moved_from_there_Å": 0.39, "spin_in_s,_p_and_d": {"r²SCAN": "0.007 0.052 0.000", "LAK": "0.007 0.057 0.000", "HSE06": "0.007 0.050 0.000"}, "isotropic_coupling_MHz": {"r²SCAN": -63.4, "LAK": -65.9, "HSE06": -62.7}, "principal_values_MHz": {"r²SCAN": [-52.7, -53.5, -84.0], "LAK": [-55.2, -55.7, -86.7], "HSE06": [-52.1, -52.8, -83.3]}}, {"nucleus": "¹¹⁵In of atom 35", "neighbours": "O at 2.07, 2.14, 2.19, 2.23, 2.25 and 2.51 Å; nearest metal Ga at 2.98 Å", "from_the_defect_Å": 4.07, "in_the_perfect_film": "O at 2.05, 2.09, 2.12, 2.22, 2.43 and 2.44 Å; nearest metal Ga at 3.00 Å", "moved_from_there_Å": 0.89, "spin_in_s,_p_and_d": {"r²SCAN": "0.004 0.002 0.001", "LAK": "0.004 0.002 0.001", "HSE06": "0.004 0.002 0.001"}, "isotropic_coupling_MHz": {"r²SCAN": 122, "LAK": 100, "HSE06": 103}, "principal_values_MHz": {"r²SCAN": [119, 119, 129], "LAK": [97, 97, 107], "HSE06": [99, 99, 109]}}, {"nucleus": "¹¹⁵In of atom 4", "neighbours": "O at 2.05, 2.08, 2.14, 2.15 and 2.44 Å; nearest metal In at 3.19 Å", "from_the_defect_Å": 3.5, "in_the_perfect_film": "O at 2.01, 2.05, 2.09 and 2.15 Å; nearest metal In at 3.16 Å", "moved_from_there_Å": 0.42, "spin_in_s,_p_and_d": {"r²SCAN": "0.002 0.001 0.000", "LAK": "0.002 0.001 0.000", "HSE06": "0.002 0.001 0.000"}, "isotropic_coupling_MHz": {"r²SCAN": 73.4, "LAK": 55.1, "HSE06": 65.8}, "principal_values_MHz": {"r²SCAN": [71.3, 71.8, 77.0], "LAK": [53.1, 53.5, 58.7], "HSE06": [63.7, 64.1, 69.6]}}], "ESR_pattern's_standard_deviation_mT": {"whole": {"r²SCAN": 67.7, "LAK": 68.1, "HSE06": 69.1}, "without_the_nucleus_that_adds_most": {"r²SCAN": 36.6, "LAK": 34.1, "HSE06": 35.1}}, "run_times": ["r²SCAN single point with spin, and hyperfine couplings, in VASP (179 atoms): 1,333 s on 16 vCPUs (Intel Xeon).", "LAK single point with spin, and hyperfine couplings, in VASP (179 atoms): 2,953 s on 16 vCPUs (Intel Xeon).", "HSE06 single point with spin, and hyperfine couplings, in VASP (179 atoms): 3,397 s on 32 vCPUs (AMD EPYC)."]}